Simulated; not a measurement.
{"formula": "Ba2ZnGa", "space_group": "P2_1/m", "property": "electron–phonon coupling and superconductivity", "method": {"name": "An attempt at harmonic phonons and their coupling to the electrons by linear response in r²SCAN, without spin–orbit coupling, and then at the isotropic Eliashberg equations, with an assumed μ* of 0.13, the conventional value (arXiv:cond-mat/9604124), which we take at the phonons' root mean square energy", "program": "dft", "known_error": "In our tests on 39 superconductors it gave 0.3 to 5.5 times the measured transition temperature, and typically 1.3 times, on 20 its λ was typically 1.5 times the value inferred from experiment, and a few metals that hardly superconduct, or don't, got transitions of up to 12 K."}, "caution": "Some of these results are doubtful; see the notes after them.", "structure": {"cell": {"a": 6.114, "b": 4.644, "c": 9.793, "beta": 97.8}, "sites": [["Ba", "2e", 0.2246, 0.25, 0.4202], ["Ba", "2e", 0.73, 0.25, 0.9293], ["Zn", "2e", 0.6924, 0.25, 0.2726], ["Ga", "2e", 0.1927, 0.25, 0.7682]], "relaxed_in": "r²SCAN", "starting_structure": "a calculated one from the Alexandria database"}, "values": {"electron_phonon_coupling_lambda": null, "superconducting_temperature_K": null}, "ground_state": {"method": "r²SCAN", "program": "dft", "energy_above_hull_meV_per_atom": 6, "magnetic_order": "ferromagnetic", "kind_of_order_is_decided_in_this_method": false}, "notes_on_the_results": {"notes": ["No value is given. The ground state has moments, which a run in PBEsol didn't keep, and this calculation is of the crystal without them.", "The run's numbers follow all the same. They may be far off.", "The DFT code relaxed the crystal again in r²SCAN, where its volume is 0.3% smaller. Linear response gave its harmonic phonons and their coupling to the electrons, on a mesh that stands for a supercell 12 Å wide. The electrons' smearing of 0.4 eV, with which the phonons were calculated, can hide a weak charge-density wave. For the sums over the Fermi surface, the phonons and their coupling were interpolated onto a much denser mesh.", "Coupling: λ = 0.65, with 0.77 states per eV per atom at r²SCAN's Fermi level. The phonons that couple have a logarithmic mean of 7.3 meV and a root mean square of 9.0 meV, so λ⟨ω²⟩ = 52 meV². That product goes inversely as the mass of the atoms that move, so it weighs light atoms most, and compares the strength of scattering only between crystals of like masses. The highest phonon is 27.6 meV.", "Phonons under 6.7 meV give half of λ. By wavevector, the 44% of the zone that couples most strongly gives half. The three lowest of the 24 branches give 23%. By the atoms that move, Ba gives 0.40, Zn gives 0.13 and Ga gives 0.12.", "Transition: the isotropic Eliashberg equations give 1.6 K with an assumed repulsion of μ* = 0.13 at the phonons' root mean square energy, 2.3 K with 0.10 and 1.1 K with 0.16. McMillan's formula gives 1.8 K, and Allen and Dynes's 1.8 K.", "The anisotropic equations, which let the gap vary over the Fermi surface as it can in a clean crystal, and follow the density of states away from the Fermi level, give 1.8 K. At a quarter of that temperature, the middle 90% of the states at the Fermi level have gaps of 0.21 to 0.34 meV, a spread of 50% of their mean.", "The coupling makes the electrons 1 + λ = 1.65 times as heavy, and with that their heat capacity over the temperature is γ = 11.97 mJ/(mol K²) per formula unit. The bands alone give a plasma energy of E = 2.8 eV and a Fermi speed of v = 0.36 × 10⁶ m/s, in the mean over directions. Without defects, the London penetration depth is then ħc√(1 + λ)/E = 91 nm. Mitrović's fit gives a superconducting gap of Δ = 0.253 meV for the isotropic transition, and so a coherence length of ħv/(πΔ(1 + λ)) = 183 nm.", "With an eighth of the points on the mesh for the Fermi surface, λ comes out within 1%, and the transition within 0.1 K. The full mesh's density of states is within 3% of the converged one. The phonons' own mesh wasn't refined. The phonons were calculated directly at none of the wavevectors that would double the primitive cell, so an instability there could be missed.", "The remaining notes are on the crystal's structure and ground state.", "Learned potentials relaxed some other structures of this formula and put them higher, and DFT didn't calculate them, so one may still be lower.", "The magnetic order is undecided, since the lowest states are too close to rank with confidence. DFT often gives a metal weak moments that the real one lacks, so this one's may not be real."]}, "run_times": {"this_property": ["r²SCAN single point (8 atoms, 36 k-points): 10 s on 4 vCPUs (Intel Xeon).", "r²SCAN single point (8 atoms, 324 k-points): 12 s on 16 vCPUs (Intel Xeon).", "r²SCAN relaxation (8 atoms, 144 k-points, 4 steps): 11 s on 16 vCPUs (Intel Xeon).", "r²SCAN DFPT electron–phonon coupling with its ground state, Boltzmann resistivity and Eliashberg equations (8 atoms, 243 k-points, 9-point q-mesh, 4,608-point fine k- and q-mesh): 35 min on 60 vCPUs (Intel Xeon).", "Together these used 35 vCPU-hours."]}}